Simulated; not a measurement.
{"formula": "Ti2InB2", "space_group": "Cmmm", "property": "optical response and colour of a metal", "method": {"name": "r²SCAN", "program": "dft", "known_error": "In our tests on 21 metals, its reflectance near 633 nm missed the measured one by 4 percentage points in the median, but by 19 to 28 in copper, TiN and AuAl₂, and in an earlier test by 38 in VN."}, "notes": ["The spectrum is that of independent particles, without local fields or spin–orbit coupling. The free electrons' damping isn't calculated, but taken as 0.1 eV. The transitions between bands are smeared by 0.1 eV, and their lifetimes, which would smooth peaks and dips, are left out.", "A reflectance is a flat surface's at normal incidence, and the colour is that of its mirror reflection in daylight. They and ε are means over polarisations. The film is free-standing and has that mean ε, and the sunlight is AM1.5G. The sphere is far smaller than the wavelength, and a value for a range is a mean over photon energy.", "The lowest plasmon is taken as the first energy at which ε₁ rises through zero with an ε₂ under 2, or under 5 if that zero is sharp. The strongest peak of energy loss can lie far higher. Over 8 eV ε₁ often grazes zero, so the plasmon can be many eV wide, and another zero could have counted. Its energy hasn't been tested against measurement."], "structure": {"cell": {"a": 3.055, "b": 12.658, "c": 3.268}, "sites": [["Ti", "4i", 0, 0.1544, 0], ["In", "2c", 0.5, 0, 0.5], ["B", "4j", 0, 0.2809, 0.5]], "relaxed_in": "r²SCAN", "starting_structure": "a calculated one from the Open Quantum Materials Database"}, "values": {"unscreened_plasma_energy_of_free_electrons_eV": 3.64, "least_unscreened_plasma_energy_over_polarisations_eV": 2.83, "polarisation_of_plasmon_and_onset": "along c", "lowest_plasmon_eV": 17.99, "interband_onset_eV": null, "reflectance_percent": {"450 nm": 47, "550 nm": 47, "633 nm": 49, "650 nm": 49}, "permittivity_at_633_nm": {"ε1": 4.6, "ε2": 18}, "interband_ε2": {"0.5 eV": 24, "0.75 eV": 26, "1 eV": 28, "1.25 eV": 26, "1.5 eV": 22, "2 eV": 18, "3 eV": 15, "5 eV": 12}, "colour_CIELAB": {"L*": 74, "a*": 2, "b*": 0, "C*": 2}, "sunlight_absorbed_by_an_opaque_piece_percent": 48, "daylight_through_a_10_nm_film_percent": 26, "width_of_hyperbolic_range_eV": 0.0, "absorption_of_a_small_sphere_in_water_um2_per_um3": {"400 to 700 nm": 13, "700 to 1350 nm": 5.2}, "mean_interband_ε2_from_800_to_2500_nm": 26}, "ground_state": {"method": "r²SCAN", "program": "dft", "energy_above_hull_meV_per_atom": 102, "magnetic_order": "none"}, "notes_on_the_results": {"notes": ["The free electrons' plasma energy is 3.64 eV (3.4 along a, 2.8 along b and 4.5 along c). The plasmon is given for light polarised along c, where the crystal conducts best. That polarisation's ε₁ first rises through zero at 0.95 eV, but with an ε₂ of 29 that is too damped to count as a plasmon. The lowest zero that is sharp, or has little loss, is the plasmon at 17.99 eV.", "Up to 8 eV, the mean ε₂ of the transitions between bands has a local peak of 29 at 1.0 eV. For light polarised along c, the ε₂ of the transitions between bands is already over 1 at 0.3 eV, the lowest energy that is looked at, so no onset is given. A clear window, in which it stays under 1 just above the plasmon, is looked for only where the plasmon lies under 5 eV.", "The absorption of a small sphere of it in water has no strong, clear peak between 0.5 and 5 eV, but rises to 40 μm² per μm³ by 5 eV. The sphere's plasmon needs ε₁ near −3.5 and a small ε₂.", "From 4.33 eV to 5.39 eV, ε₁ is negative for one polarisation and positive for another, and that is the widest of several such stretches. But to count as hyperbolic it has to be larger in size than ε₂ in both, and no such range is 0.05 eV wide. Within that stretch it comes nearest at 5.00 eV, where ε is 0.58 + 11i along a, 2.4 + 13i along b and −2.8 + 13i along c.", "The remaining notes are on the crystal's structure and ground state.", "The crystal lies 102 meV per atom above another structure of this formula, one from our own calculations in space group P-6m2."]}, "run_times": {"this_property": ["r²SCAN single point with independent-particle optics (5 atoms, 1,080 k-points, 540-point k-mesh for the optics, 54 bands, k·p interpolation between the k-points): 37 s on 4 vCPUs (Intel Xeon)."]}}